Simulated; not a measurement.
{"formula": "VAlGe", "space_group": "Fdd2", "property": "plasma frequency and Fermi velocity", "method": {"name": "r²SCAN", "program": "The DFT code and BoltzTraP2 26.3.1", "known_error": "In our tests on 28 metals, its plasma frequencies missed the measured ones by 13% in the median and were mostly too high, most of all in the magnets Fe and FeSn, at 1.7 and 2.6 times the measured."}, "notes": ["BoltzTraP2 interpolated the bands from 854 irreducible k-points. The sums over the Fermi surface are at 300 K, without spin–orbit coupling, averaged over magnetic domains. The plasma frequency is Drude's, unscreened. All electrons are taken to have one mean free path λ, which isn't calculated. Correlations that make electrons heavier are left out.", "These are the figures of the magnetic order that is given, and can change much with that order."], "caution": "The crystal's structure or ground state is in some doubt; see the notes after the results.", "structure": {"cell": {"a": 4.858, "b": 8.676, "c": 8.265}, "sites": [["V", "8a", 0, 0, 0], ["Al", "8a", 0, 0, 0.3323], ["Ge", "8a", 0, 0, 0.6734]], "relaxed_in": "r²SCAN", "starting_structure": "a calculated one from the Alexandria database"}, "values": {"plasma_frequency_eV": 2.68, "rms_fermi_velocity_1e5_m_per_s": 3.77, "resistivity_times_mean_free_path_1e-16_ohm_m2": 27.5, "lowest_plasma_frequency_eV": 2.42, "highest_plasma_frequency_eV": 3.04, "resistivity_times_mean_free_path_along_best_axis_1e-16_ohm_m2": 20.2, "resistivity_times_mean_free_path_along_worst_axis_1e-16_ohm_m2": 34.2}, "ground_state": {"method": "r²SCAN", "program": "dft", "energy_above_hull_meV_per_atom": 45, "magnetic_order": "antiferromagnetic"}, "notes_on_the_results": {"notes": ["The plasma frequency is 3.04 eV along a, 2.53 along b and 2.42 along c, with a root mean square of 2.68. On their own k-mesh, these sums have 0.28 states per eV and atom at the Fermi level.", "The resistivity times λ is 20.2 × 10⁻¹⁶ Ω m² along a, 33.1 along c and 34.2 along b, with a harmonic mean of 27.5.", "The remaining notes are on the crystal's structure and ground state.", "Another structure of this formula, one built by analogy with a form of MnAlGe, in space group P4/nmm, lies 22 meV per atom below the crystal.", "Only some starts reach its moments, and DFT often gives such a metal moments that the real one lacks, so this one's may not be real.", "In its magnetic order, a distortion strains the crystal by up to 0.6%, which is averaged out in the structure that is given."]}, "run_times": {"this_property": ["r²SCAN single point with band energies, 5 runs (12 atoms, 540 k-points, spin-polarised): from 32 s (bands at 124 k-points) to 82 s (bands at 854 k-points) on 16 vCPUs (AMD EPYC), summing to 4.6 min.", "BoltzTraP2, band interpolation and Boltzmann transport, 3 runs (12 atoms, 14 bands): from 4 s (124 irreducible k-points) to 6 s (854 irreducible k-points) on 4 vCPUs (AMD EPYC), summing to 15 s.", "Together these used 75 vCPU-minutes."]}}